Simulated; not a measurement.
{"formula": "Fr2AgSbBr6", "space_group": "Fm-3m", "property": "electric field gradients and quadrupole couplings", "method": {"name": "r²SCAN+rVV10", "program": "dft", "known_error": "In our tests on 74 crystals, 83 quadrupole couplings of various elements lay typically 10% from the measured ones, and within 25% four times in five, though small ones can be far off."}, "notes": ["The gradients are for atoms at rest. Vzz is the tensor's principal value of largest size. A coupling is the size of eQVzz/h, for the isotope's tabulated quadrupole moment Q (Stone, IAEA, INDC(NDS)-0833, 2021).", "Spin–orbit coupling is left out, which can move the gradients at and beside Sb. In our tests it moved some heavy elements' by next to nothing, and Bi's in Bi₂Se₃ by over half.", "The remaining notes are on the crystal's structure and ground state.", "Nearly all the compounds of Fr from which the hull is built are copies of like elements' compounds, so a missing competing phase is likelier than usual.", "r²SCAN+rVV10 puts Cu's and Ag's filled d levels too high, so such a compound's gap is typically 1 to 2 eV too narrow, and can close."], "values": {"sites": {"Fr": {"Vzz_1e21_V_per_m2": 0.0}, "Ag": {"Vzz_1e21_V_per_m2": 0.0}, "Sb": {"Vzz_1e21_V_per_m2": 0.0}, "Br": {"Vzz_1e21_V_per_m2": 30.8, "asymmetry": 0.0, "Vzz_axis": "along ⟨100⟩ (along its bonds to Ag and Sb)", "isotope": "79Br", "quadrupole_coupling_size_MHz": 230, "highest_NQR_line_MHz": 115}}}, "structure": {"cell": {"a": 11.17}, "sites": [["Fr", "8c", 0.25, 0.25, 0.25], ["Ag", "4a", 0, 0, 0], ["Sb", "4b", 0.5, 0.5, 0.5], ["Br", "24e", 0.2498, 0, 0]], "relaxed_in": "r²SCAN+rVV10", "starting_structure": "a guess, made by putting other elements into another crystal's structure, with its cell estimated from like compounds, by learned potentials and a fit to DFT's volumes"}, "ground_state": {"method": "r²SCAN+rVV10", "program": "dft", "energy_above_hull_meV_per_atom": 0, "magnetic_order": "none"}, "notes_on_the_results": {"notes": ["Among the atoms of Br, Vzz lies along 3 different directions.", "By Löwdin's projections, Br's p orbital along the axis of Vzz holds 1.64 electrons, and the two across it 1.94 each on average. These counts move charge from anions to cations, so they compare only between sites with like neighbours, and to about 0.03 electron. In our tests such counts followed large changes of a gradient, but not always those of about 10%."]}, "run_times": {"this_property": ["r²SCAN+rVV10 single point with electric field gradients (10 atoms, 5×5×5 k-mesh): 21 s on 4 vCPUs (Intel Xeon).", "r²SCAN+rVV10 single point (10 atoms, 5×5×5 k-mesh): 24 s on 4 vCPUs (Intel Xeon).", "Together these used 3.0 vCPU-minutes."]}}